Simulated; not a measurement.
{"formula": "CaPbO3", "space_group": "Pnma", "property": "relaxed structure and formation energy", "method": {"name": "r²SCAN", "program": "dft", "known_error": "On oxides and halides in our tests, it missed measured formation enthalpies by 0.07 eV per atom and volumes by 1% on average. Its competing phases and elements may have used any of our builds. Put on one zero, their energies agreed within 0.13 meV per atom in nine of ten, but about one magnetic run in fifty ended in another state."}, "notes": ["A learned potential took the relaxation's first steps, and DFT finished it. No distortion of lower symmetry was looked for, except any that an order of spins or orbitals brings, so the crystal may be unstable against one.", "The values with spin–orbit coupling rest on a further run, with no atom moved. All the others leave it out. In our tests on four compounds of Pb, formation energies lay 0.12 eV per atom below measured enthalpies on average without the coupling, and 0.03 below with it.", "The hull is built from a list of measured and predicted phases of these elements, in the same method. Most of those were relaxed by a learned potential and then loosely by DFT, which in a few left the potential's cell as it was.", "Without spin–orbit coupling, which lowers free atoms of Tl, Pb, Bi and Po, the cohesive energy is too high.", "A label such as O1 counts that element's sites, in the structure's order.", "The formation energy is relative to fcc Ca, fcc Pb and O₂ molecules.", "A real form can lie above another if it is made at high pressure or temperature. DFT can also misrank two forms, as r²SCAN puts rutile above anatase, and hcp Co above bcc.", "The gap in r²SCAN is typically 20 to 30% too narrow, by our tests."], "values": {"formation_energy_eV_per_atom": -1.947, "energy_above_hull_meV_per_atom": 17, "cohesive_energy_eV_per_atom": 4.63, "band_gap_eV": 1.22, "gap_is_direct": true, "least_direct_gap_eV": 1.22, "density_g_per_cm3": 7.17, "volume_Å3_per_atom": 13.68, "magnetic_order": "none", "formation_energy_with_spin_orbit_eV_per_atom": -1.897, "band_gap_with_spin_orbit_eV": 1.21, "least_direct_gap_with_spin_orbit_eV": 1.21, "dimensions_of_bonding": 3, "is_polar": false, "nearest_neighbours_Å": {"Pb–O": 2.17, "Ca–O": 2.33}, "neighbours": {"Ca": "8 O at 2.33 to 2.95 Å [1 more O at 3.52 Å]", "Pb": "6 O (4 at 2.17 and 2 at 2.19 Å) [PbO₆ octahedron, angles 86 to 94°]", "O1": "2 Pb at 2.19 Å and 2 Ca at 2.33 and 2.39 Å", "O2": "2 Pb at 2.17 Å and 3 Ca (1 at 2.34, 1 at 2.66 and 1 at 2.95 Å)"}, "shortest_distances_of_other_pairs_Å": {"Ca–Pb": 3.31, "Ca–Ca": 3.95}, "lowest_mixture_of_other_formulas": [{"formula": "Ca2PbO4", "space_group": "Pbam", "share_of_atoms": 0.7, "formation_energy_eV_per_atom": -2.364, "structure_is_from": "the Materials Project"}, {"formula": "PbO2", "space_group": "P4_2/mnm", "share_of_atoms": 0.3, "formation_energy_eV_per_atom": -0.964, "structure_is_from": "the Materials Project"}], "energy_above_that_mixture_meV_per_atom": -3}, "structure": {"cell": {"a": 5.91, "b": 8.172, "c": 5.664}, "sites": [["Ca", "4c", 0.0607, 0.25, 0.4819], ["Pb", "4a", 0, 0, 0], ["O", "4c", 0.4406, 0.25, 0.6267], ["O", "8d", 0.1953, 0.5666, 0.6904]], "relaxed_in": "r²SCAN", "before_relaxation": {"source": "a calculated one from the Materials Project", "space_group": "Pnma", "cell": {"a": 5.928, "b": 8.178, "c": 5.678}, "sites": [["Ca", "4c", 0.0607, 0.25, 0.482], ["Pb", "4a", 0, 0, 0], ["O", "4c", 0.44, 0.25, 0.6262], ["O", "8d", 0.1953, 0.566, 0.69]]}}, "notes_on_the_results": {"notes": ["Through its 8 O, Ca shares faces with 2 Pb, edges with 4 Ca and 4 Pb, and corners with 6 Ca and 2 Pb. Through its 6 O, Pb shares faces with 2 Ca, edges with 4 Ca, and corners with 2 Ca and 6 Pb (Pb–O–Pb 137 to 141°).", "The crystal lies 17 meV per atom above another structure of this formula, one from OQMD in space group R-3. That structure has a formation energy of −1.964 eV per atom and 14.4 Å³ per atom, and is listed with 10 atoms in its primitive cell. On its own mesh of k-points, that structure's gap is 2.0 eV in r²SCAN.", "The relaxed crystal is itself among the listed phases, one from the Materials Project, and the Materials Project or the COD lists a sample in its space group.", "No moments survive from a start with parallel spins.", "The band gap is direct, at Γ."]}, "run_times": {"relaxation_and_ground_state": ["r²SCAN single point (20 atoms, 36 k-points, spin-polarised): 3 s on one H100 GPU.", "r²SCAN single point, 2 runs (20 atoms): 7 s (24 k-points) and 13 s (150 k-points) on 4 vCPUs.", "r²SCAN relaxation (20 atoms, 36 k-points, 5 steps): 15 s on 4 vCPUs (Intel Xeon Platinum 8488C).", "r²SCAN single point with band energies (20 atoms, 36 k-points, bands at 72 k-points): 12 s on 16 vCPUs (AMD EPYC).", "r²SCAN single point with band energies (20 atoms, 36 k-points, bands at 14 k-points): 13 s on 4 vCPUs (Intel Xeon 6975P-C).", "r²SCAN+SOC single point with band energies (20 atoms, 24 k-points, bands at 12 k-points): 38 s on 4 vCPUs (Intel Xeon 6975P-C).", "Together these used 8.9 vCPU-minutes and 3 s of an H100."]}}